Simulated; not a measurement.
{"material": "monolayer GaS on Ag(110)", "family": "contacts to monolayer semiconductors", "design": {"channel": "GaS", "contact": "Ag", "face": "(110)"}, "system": "monolayer GaS on Ag(110)", "channel": "GaS", "contact": "Ag", "contact_structure": "fcc", "contact_face": "(110)", "method": "One unstrained sheet on a slab of the contact, relaxed in r²SCAN+rVV10 by our DFT code, with 0.1 eV of Gaussian smearing, from a structure that the learned potential PET-MAD had chosen and relaxed. The Fermi level and the electrostatic potential are from r²SCAN+rVV10 single points in our DFT code. The work of separation is from r²SCAN+rVV10 single points on the whole and its two parts, in our DFT code. The free sheet's HSE06 band edges, from our DFT code, with corrections for spin–orbit coupling and the k-mesh from r²SCAN+rVV10 in VASP 6.6.1 (our patched build), are placed by the electrostatic potential at the sheet's innermost atoms. The values are the cells' weighted mean. The sheet can shift the work function even of this contact's underside, so that is taken from a single point on each bare slab, with the contact's atoms left in place, in r²SCAN+rVV10 in our DFT code. The change in the vacuum level is counted from that bare underside too, so it includes any change that the sheet makes by moving the contact's top atoms.", "check_against_measurements": {"summary": "Against published spectra of 18 monolayers on clean conductors (such as those of Bruix et al.), hole barriers were 0.20 eV off (root mean square, and 0.64 at worst), and the change from one channel to another 0.13 eV off, while three monolayer transistors' electron barriers (Xing et al. and Liu et al.) were 0.16 to 0.63 eV under the calculated ones. The change from one contact to another is much less sure: in those spectra it was 0.23 eV off, no better than predicting no change (0.20), and in devices, mostly of thicker flakes that were calculated as one sheet, it was 0.34 eV off against 0.42, a gain that rests on one laboratory's series, with only 5 of 14 large calculated changes measured at half their size or more. One more measured contact gave no result, as its relaxation didn't settle. A later comparison, with one spectrum each of MoSSe, WSSe, PtTe₂, phosphorene, arsenene and PbI₂ (such as that of Sakano et al.), was worse: their hole barriers were 0.38 eV off (0.73 for phosphorene), and a change of channel 0.41 eV, against 0.73 for predicting none. Beyond those, only the dichalcogenides of Mo and W, PtSe₂, InSe and GaSe were compared. The other properties, the metallic compounds and most of the other contacts weren't.", "properties": {"electron barrier": {"bar": "missed, with an error of 0.23 eV in a change of contact in spectra, against 0.20 for predicting no change, though it met the bar in devices and, over all the spectra, for a change of channel", "least_change_taken_as_resolved": "0.45 eV"}, "hole barrier": {"bar": "missed, with an error of 0.23 eV in a change of contact in spectra, against 0.20 for predicting no change, though it met the bar in devices and, over all the spectra, for a change of channel", "least_change_taken_as_resolved": "0.45 eV"}}, "failed": {"a barrier's change between two contacts, against spectra": "an error in a change of 0.23 eV, against a bar of 0.40 and 0.20 for predicting no change, though it beat that against devices"}}, "limits": "This is an ideal, clean and static contact to an undoped sheet, unlike a metal that is evaporated straight onto one. The free sheet's edges are moved rigidly, which leaves out the contact's screening of the gap and the mixing of their states. Barriers read from transistors can be far lower. Only pure Fe, Co and Ni have spin, and no charge density wave is looked for, though a contact's free top layer can relax into one. A thin slab's work function and the change in its vacuum level swing with its thickness, and the sheet can settle differently on each slab. Here the two slabs' changes are 0.04 eV apart (1.0% of the work function).", "caution": "Some of these results are doubtful; see the notes after them.", "definitions": "The electron barrier is the sheet's conduction edge less the Fermi level, and the hole barrier the Fermi level less its valence edge. The spacing is between the two facing planes of atoms. The work of separation parts the two without letting either relax.", "free_sheet": {"structure": "GaSe type", "lattice_A": [3.576, 3.576], "ionisation_energy_eV": 6.808, "electron_affinity_eV": 3.534}, "values": {"electron_barrier_eV": 0.395, "hole_barrier_eV": 2.88, "work_function_of_slab_underside_eV": 4.185, "vacuum_level_change_on_adding_sheet_eV": -0.23, "rigid_work_of_separation_J_per_m2": 0.509, "spacing_between_outer_planes_A": 2.563}, "cells": [{"contact_thickness": "6 planes", "contact_strains": [0.0129, -0.0075], "area_A2": 177.19, "weight": 0.5, "values": {"electron_barrier_eV": 0.387, "hole_barrier_eV": 2.888, "work_function_of_slab_underside_eV": 4.201, "vacuum_level_change_on_adding_sheet_eV": -0.251, "rigid_work_of_separation_J_per_m2": 0.543, "spacing_between_outer_planes_A": 2.515}, "largest_force_eV_per_A": 0.023, "structure_from_learned_potential": {"cell_A": [[0.0, 12.387, 0.0], [-14.304, 0.0, 0.0], [0.0, 0.0, 28.325]], "symbols": ["Ga", "Ga", "S", "S", "Ga", "Ga", "S", "S", "Ga", "Ga", "S", "S", "Ga", "Ga", "S", "S", "Ga", "Ga", "S", "S", "Ga", "Ga", "S", "S", "Ga", "Ga", "S", "S", "Ga", "Ga", "S", "S", "Ga", "Ga", "S", "S", "Ga", "Ga", "S", "S", "Ga", "Ga", "S", "S", "Ga", "Ga", "S", "S", "Ga", "Ga", "S", "S", "Ga", "Ga", "S", "S", "Ga", "Ga", "S", "S", "Ga", "Ga", "S", "S", "Ag", "Ag", "Ag", "Ag", "Ag", "Ag", "Ag", "Ag", "Ag", "Ag", "Ag", "Ag", "Ag", "Ag", "Ag", "Ag", "Ag", "Ag", "Ag", "Ag", "Ag", "Ag", "Ag", "Ag", "Ag", "Ag", "Ag", "Ag", "Ag", "Ag", "Ag", "Ag", "Ag", "Ag", "Ag", "Ag", "Ag", "Ag", "Ag", "Ag", "Ag", "Ag", "Ag", "Ag", "Ag", "Ag", "Ag", "Ag", "Ag", "Ag", "Ag", "Ag", "Ag", "Ag", "Ag", "Ag", "Ag", "Ag", "Ag", "Ag", "Ag", "Ag", "Ag", "Ag", "Ag", "Ag", "Ag", "Ag", "Ag", "Ag", "Ag", "Ag", "Ag", "Ag", "Ag", "Ag", "Ag", "Ag", "Ag", "Ag", "Ag", "Ag", "Ag", "Ag", "Ag", "Ag", "Ag", "Ag", "Ag", "Ag"], "positions_A": [[-10.964, 0.518, 20.237], [-10.966, 0.543, 17.773], [-10.965, 2.573, 21.324], [-10.971, 2.593, 16.649], [-12.753, 3.604, 20.246], [-12.753, 3.611, 17.792], [-12.752, 5.676, 21.313], [-12.749, 5.66, 16.644], [-7.388, 0.517, 20.241], [-7.389, 0.542, 17.787], [-7.388, 2.575, 21.32], [-7.394, 2.585, 16.655], [-9.178, 3.605, 20.244], [-9.18, 3.608, 17.785], [-9.176, 5.675, 21.316], [-9.17, 5.662, 16.637], [-10.961, 6.698, 20.233], [-10.964, 6.673, 17.768], [-10.965, 8.771, 21.303], [-10.972, 8.761, 16.665], [-12.753, 9.804, 20.233], [-12.752, 9.804, 17.773], [-12.753, 11.868, 21.306], [-12.748, 11.871, 16.653], [-3.813, 0.517, 20.24], [-3.812, 0.543, 17.782], [-3.813, 2.575, 21.321], [-3.805, 2.587, 16.65], [-5.6, 3.606, 20.24], [-5.6, 3.607, 17.777], [-5.601, 5.674, 21.317], [-5.605, 5.665, 16.633], [-7.387, 6.696, 20.23], [-7.389, 6.669, 17.77], [-7.389, 8.772, 21.299], [-7.394, 8.75, 16.649], [-9.178, 9.804, 20.233], [-9.173, 9.798, 17.766], [-9.179, 11.865, 21.308], [-9.168, 11.874, 16.673], [-0.237, 0.52, 20.238], [-0.236, 0.543, 17.767], [-0.237, 2.573, 21.325], [-0.231, 2.597, 16.644], [-2.023, 3.604, 20.244], [-2.022, 3.609, 17.787], [-2.026, 5.675, 21.315], [-2.033, 5.66, 16.636], [-3.816, 6.697, 20.233], [-3.813, 6.669, 17.77], [-3.813, 8.771, 21.301], [-3.805, 8.754, 16.654], [-5.6, 9.804, 20.232], [-5.603, 9.796, 17.761], [-5.601, 11.864, 21.311], [-5.604, 11.878, 16.68], [-0.239, 6.698, 20.233], [-0.239, 6.672, 17.767], [-0.237, 8.771, 21.304], [-0.234, 8.764, 16.672], [-2.023, 9.804, 20.234], [-2.031, 9.8, 17.771], [-2.023, 11.867, 21.307], [-2.036, 11.872, 16.663], [-0.01, 8.259, 14.109], [-0.01, 4.117, 14.127], [0.002, -0.006, 14.098], [-2.88, 8.259, 14.117], [-2.873, 4.135, 14.129], [-2.845, -0.004, 14.115], [-5.73, 8.26, 14.106], [-5.727, 4.152, 14.12], [-5.723, 0.0, 14.11], [-8.575, 8.258, 14.115], [-8.583, 4.144, 14.128], [-8.609, -0.002, 14.115], [-11.436, 8.261, 14.111], [-11.448, 4.123, 14.129], [-11.468, -0.005, 14.108], [-12.876, 10.311, 12.747], [-12.877, 6.194, 12.771], [-12.876, 2.07, 12.758], [-1.435, 10.316, 12.752], [-1.43, 6.196, 12.772], [-1.44, 2.067, 12.764], [-4.293, 10.331, 12.754], [-4.289, 6.197, 12.758], [-4.297, 2.064, 12.774], [-7.156, 10.334, 12.752], [-7.158, 6.196, 12.756], [-7.153, 2.066, 12.774], [-10.016, 10.322, 12.752], [-10.021, 6.196, 12.77], [-10.009, 2.067, 12.771], [-11.443, 0.0, 11.278], [-11.443, 8.258, 11.278], [-11.443, 4.129, 11.278], [0.0, 0.0, 11.278], [0.0, 8.258, 11.278], [0.0, 4.129, 11.278], [-2.861, 0.0, 11.278], [-2.861, 8.258, 11.278], [-2.861, 4.129, 11.278], [-5.722, 0.0, 11.278], [-5.722, 8.258, 11.278], [-5.722, 4.129, 11.278], [-8.582, 0.0, 11.278], [-8.582, 8.258, 11.278], [-8.582, 4.129, 11.278], [-10.013, 2.065, 9.837], [-10.013, 10.323, 9.837], [-10.013, 6.194, 9.837], [-12.873, 2.065, 9.837], [-12.873, 10.323, 9.837], [-12.873, 6.194, 9.837], [-1.43, 2.065, 9.837], [-1.43, 10.323, 9.837], [-1.43, 6.194, 9.837], [-4.291, 2.065, 9.837], [-4.291, 10.323, 9.837], [-4.291, 6.194, 9.837], [-7.152, 2.065, 9.837], [-7.152, 10.323, 9.837], [-7.152, 6.194, 9.837], [-8.582, 4.129, 8.326], [-8.582, 0.0, 8.326], [-8.582, 8.258, 8.326], [-11.443, 4.129, 8.326], [-11.443, 0.0, 8.326], [-11.443, 8.258, 8.326], [0.0, 4.129, 8.326], [0.0, 0.0, 8.326], [0.0, 8.258, 8.326], [-2.861, 4.129, 8.326], [-2.861, 0.0, 8.326], [-2.861, 8.258, 8.326], [-5.722, 4.129, 8.326], [-5.722, 0.0, 8.326], [-5.722, 8.258, 8.326], [-7.152, 6.194, 7.0], [-7.152, 2.065, 7.0], [-7.152, 10.323, 7.0], [-10.013, 6.194, 7.0], [-10.013, 2.065, 7.0], [-10.013, 10.323, 7.0], [-12.873, 6.194, 7.0], [-12.873, 2.065, 7.0], [-12.873, 10.323, 7.0], [-1.43, 6.194, 7.0], [-1.43, 2.065, 7.0], [-1.43, 10.323, 7.0], [-4.291, 6.194, 7.0], [-4.291, 2.065, 7.0], [-4.291, 10.323, 7.0]]}, "structure_after_dft": {"cell_A": [[0.0, 12.387, 0.0], [-14.304, 0.0, 0.0], [0.0, 0.0, 28.325]], "symbols": ["Ga", "Ga", "S", "S", "Ga", "Ga", "S", "S", "Ga", "Ga", "S", "S", "Ga", "Ga", "S", "S", "Ga", "Ga", "S", "S", "Ga", "Ga", "S", "S", "Ga", "Ga", "S", "S", "Ga", "Ga", "S", "S", "Ga", "Ga", "S", "S", "Ga", "Ga", "S", "S", "Ga", "Ga", "S", "S", "Ga", "Ga", "S", "S", "Ga", "Ga", "S", "S", "Ga", "Ga", "S", "S", "Ga", "Ga", "S", "S", "Ga", "Ga", "S", "S", "Ag", "Ag", "Ag", "Ag", "Ag", "Ag", "Ag", "Ag", "Ag", "Ag", "Ag", "Ag", "Ag", "Ag", "Ag", "Ag", "Ag", "Ag", "Ag", "Ag", "Ag", "Ag", "Ag", "Ag", "Ag", "Ag", "Ag", "Ag", "Ag", "Ag", "Ag", "Ag", "Ag", "Ag", "Ag", "Ag", "Ag", "Ag", "Ag", "Ag", "Ag", "Ag", "Ag", "Ag", "Ag", "Ag", "Ag", "Ag", "Ag", "Ag", "Ag", "Ag", "Ag", "Ag", "Ag", "Ag", "Ag", "Ag", "Ag", "Ag", "Ag", "Ag", "Ag", "Ag", "Ag", "Ag", "Ag", "Ag", "Ag", "Ag", "Ag", "Ag", "Ag", "Ag", "Ag", "Ag", "Ag", "Ag", "Ag", "Ag", "Ag", "Ag", "Ag", "Ag", "Ag", "Ag", "Ag", "Ag", "Ag", "Ag"], "positions_A": [[-10.936, 0.534, 20.164], [-10.941, 0.562, 17.728], [-10.933, 2.594, 21.249], [-10.939, 2.625, 16.624], [-12.721, 3.628, 20.179], [-12.72, 3.634, 17.749], [-12.72, 5.696, 21.242], [-12.72, 5.68, 16.619], [-7.359, 0.534, 20.189], [-7.36, 0.559, 17.763], [-7.358, 2.599, 21.257], [-7.361, 2.603, 16.636], [-9.145, 3.627, 20.177], [-9.144, 3.626, 17.744], [-9.142, 5.697, 21.236], [-9.141, 5.669, 16.601], [-10.932, 6.717, 20.154], [-10.93, 6.701, 17.717], [-10.933, 8.785, 21.222], [-10.947, 8.781, 16.628], [-12.723, 9.822, 20.16], [-12.722, 9.839, 17.727], [-12.726, 11.888, 21.229], [-12.717, 11.904, 16.601], [-3.786, 0.534, 20.182], [-3.781, 0.56, 17.752], [-3.784, 2.598, 21.255], [-3.776, 2.611, 16.634], [-5.571, 3.627, 20.176], [-5.571, 3.622, 17.741], [-5.571, 5.698, 21.234], [-5.57, 5.666, 16.596], [-7.357, 6.716, 20.142], [-7.357, 6.699, 17.701], [-7.358, 8.782, 21.211], [-7.366, 8.768, 16.582], [-9.148, 9.818, 20.146], [-9.138, 9.822, 17.709], [-9.154, 11.876, 21.233], [-9.135, 11.912, 16.642], [-0.21, 0.534, 20.158], [-0.207, 0.564, 17.713], [-0.207, 2.592, 21.246], [-0.204, 2.635, 16.619], [-1.996, 3.628, 20.179], [-1.995, 3.629, 17.748], [-1.996, 5.697, 21.24], [-1.997, 5.674, 16.613], [-3.783, 6.715, 20.148], [-3.784, 6.7, 17.709], [-3.786, 8.784, 21.214], [-3.77, 8.774, 16.604], [-5.572, 9.816, 20.14], [-5.576, 9.819, 17.699], [-5.571, 11.87, 21.238], [-5.576, 11.915, 16.653], [-0.206, 6.718, 20.159], [-0.206, 6.702, 17.724], [-0.208, 8.786, 21.228], [-0.202, 8.784, 16.641], [-1.994, 9.82, 20.155], [-2.002, 9.833, 17.72], [-1.991, 11.882, 21.233], [-2.013, 11.908, 16.621], [-0.006, 8.274, 14.105], [-0.003, 4.106, 14.122], [0.009, -0.012, 14.078], [-2.878, 8.267, 14.104], [-2.868, 4.138, 14.121], [-2.836, -0.016, 14.1], [-5.726, 8.253, 14.088], [-5.723, 4.168, 14.113], [-5.715, -0.015, 14.102], [-8.567, 8.26, 14.097], [-8.577, 4.155, 14.117], [-8.603, -0.016, 14.103], [-11.429, 8.272, 14.105], [-11.437, 4.115, 14.122], [-11.462, -0.015, 14.088], [-12.873, 10.309, 12.764], [-12.875, 6.192, 12.811], [-12.871, 2.069, 12.776], [-1.432, 10.314, 12.767], [-1.425, 6.195, 12.801], [-1.436, 2.067, 12.784], [-4.292, 10.326, 12.772], [-4.284, 6.196, 12.774], [-4.295, 2.066, 12.805], [-7.152, 10.33, 12.772], [-7.155, 6.196, 12.766], [-7.151, 2.066, 12.81], [-10.011, 10.319, 12.769], [-10.02, 6.196, 12.789], [-10.007, 2.065, 12.793], [-11.443, 0.0, 11.311], [-11.443, 8.258, 11.311], [-11.443, 4.129, 11.311], [0.0, 0.0, 11.311], [0.0, 8.258, 11.311], [0.0, 4.129, 11.311], [-2.861, 0.0, 11.311], [-2.861, 8.258, 11.311], [-2.861, 4.129, 11.311], [-5.722, 0.0, 11.311], [-5.722, 8.258, 11.311], [-5.722, 4.129, 11.311], [-8.582, 0.0, 11.311], [-8.582, 8.258, 11.311], [-8.582, 4.129, 11.311], [-10.013, 2.065, 9.908], [-10.013, 10.323, 9.908], [-10.013, 6.194, 9.908], [-12.873, 2.065, 9.908], [-12.873, 10.323, 9.908], [-12.873, 6.194, 9.908], [-1.43, 2.065, 9.908], [-1.43, 10.323, 9.908], [-1.43, 6.194, 9.908], [-4.291, 2.065, 9.908], [-4.291, 10.323, 9.908], [-4.291, 6.194, 9.908], [-7.152, 2.065, 9.908], [-7.152, 10.323, 9.908], [-7.152, 6.194, 9.908], [-8.582, 4.129, 8.422], [-8.582, 0.0, 8.422], [-8.582, 8.258, 8.422], [-11.443, 4.129, 8.422], [-11.443, 0.0, 8.422], [-11.443, 8.258, 8.422], [0.0, 4.129, 8.422], [0.0, 0.0, 8.422], [0.0, 8.258, 8.422], [-2.861, 4.129, 8.422], [-2.861, 0.0, 8.422], [-2.861, 8.258, 8.422], [-5.722, 4.129, 8.422], [-5.722, 0.0, 8.422], [-5.722, 8.258, 8.422], [-7.152, 6.194, 7.116], [-7.152, 2.065, 7.116], [-7.152, 10.323, 7.116], [-10.013, 6.194, 7.116], [-10.013, 2.065, 7.116], [-10.013, 10.323, 7.116], [-12.873, 6.194, 7.116], [-12.873, 2.065, 7.116], [-12.873, 10.323, 7.116], [-1.43, 6.194, 7.116], [-1.43, 2.065, 7.116], [-1.43, 10.323, 7.116], [-4.291, 6.194, 7.116], [-4.291, 2.065, 7.116], [-4.291, 10.323, 7.116]]}}, {"contact_thickness": "7 planes", "contact_strains": [0.0129, -0.0075], "area_A2": 177.19, "weight": 0.5, "values": {"electron_barrier_eV": 0.403, "hole_barrier_eV": 2.872, "work_function_of_slab_underside_eV": 4.169, "vacuum_level_change_on_adding_sheet_eV": -0.209, "rigid_work_of_separation_J_per_m2": 0.475, "spacing_between_outer_planes_A": 2.612}, "largest_force_eV_per_A": 0.038, "structure_from_learned_potential": {"cell_A": [[0.0, 12.387, 0.0], [-14.304, 0.0, 0.0], [0.0, 0.0, 29.755]], "symbols": ["Ga", "Ga", "S", "S", "Ga", "Ga", "S", "S", "Ga", "Ga", "S", "S", "Ga", "Ga", "S", "S", "Ga", "Ga", "S", "S", "Ga", "Ga", "S", "S", "Ga", "Ga", "S", "S", "Ga", "Ga", "S", "S", "Ga", "Ga", "S", "S", "Ga", "Ga", "S", "S", "Ga", "Ga", "S", "S", "Ga", "Ga", "S", "S", "Ga", "Ga", "S", "S", "Ga", "Ga", "S", "S", "Ga", "Ga", "S", "S", "Ga", "Ga", "S", "S", "Ag", "Ag", "Ag", "Ag", "Ag", "Ag", "Ag", "Ag", "Ag", "Ag", "Ag", "Ag", "Ag", "Ag", "Ag", "Ag", "Ag", "Ag", "Ag", "Ag", "Ag", "Ag", "Ag", "Ag", "Ag", "Ag", "Ag", "Ag", "Ag", "Ag", "Ag", "Ag", "Ag", "Ag", "Ag", "Ag", "Ag", "Ag", "Ag", "Ag", "Ag", "Ag", "Ag", "Ag", "Ag", "Ag", "Ag", "Ag", "Ag", "Ag", "Ag", "Ag", "Ag", "Ag", "Ag", "Ag", "Ag", "Ag", "Ag", "Ag", "Ag", "Ag", "Ag", "Ag", "Ag", "Ag", "Ag", "Ag", "Ag", "Ag", "Ag", "Ag", "Ag", "Ag", "Ag", "Ag", "Ag", "Ag", "Ag", "Ag", "Ag", "Ag", "Ag", "Ag", "Ag", "Ag", "Ag", "Ag", "Ag", "Ag", "Ag", "Ag", "Ag", "Ag", "Ag", "Ag", "Ag", "Ag", "Ag", "Ag", "Ag", "Ag", "Ag", "Ag", "Ag"], "positions_A": [[-10.964, 0.518, 21.667], [-10.966, 0.543, 19.203], [-10.965, 2.573, 22.754], [-10.971, 2.593, 18.078], [-12.752, 3.603, 21.675], [-12.753, 3.61, 19.222], [-12.752, 5.676, 22.743], [-12.749, 5.66, 18.073], [-7.388, 0.517, 21.671], [-7.389, 0.542, 19.217], [-7.388, 2.575, 22.751], [-7.395, 2.585, 18.084], [-9.178, 3.605, 21.674], [-9.18, 3.608, 19.216], [-9.176, 5.675, 22.746], [-9.17, 5.662, 18.067], [-10.961, 6.698, 21.663], [-10.964, 6.673, 19.198], [-10.965, 8.771, 22.733], [-10.973, 8.761, 18.095], [-12.753, 9.804, 21.663], [-12.752, 9.803, 19.203], [-12.753, 11.868, 22.736], [-12.748, 11.871, 18.082], [-3.813, 0.517, 21.67], [-3.812, 0.542, 19.212], [-3.813, 2.575, 22.751], [-3.805, 2.587, 18.079], [-5.6, 3.606, 21.67], [-5.6, 3.607, 19.208], [-5.601, 5.674, 22.747], [-5.605, 5.665, 18.063], [-7.387, 6.696, 21.659], [-7.39, 6.669, 19.2], [-7.389, 8.772, 22.729], [-7.394, 8.75, 18.079], [-9.178, 9.804, 21.663], [-9.173, 9.798, 19.196], [-9.179, 11.865, 22.738], [-9.168, 11.874, 18.102], [-0.237, 0.519, 21.668], [-0.236, 0.543, 19.198], [-0.237, 2.573, 22.755], [-0.231, 2.596, 18.074], [-2.023, 3.604, 21.674], [-2.022, 3.609, 19.217], [-2.026, 5.675, 22.745], [-2.033, 5.66, 18.066], [-3.816, 6.697, 21.663], [-3.813, 6.67, 19.2], [-3.813, 8.771, 22.731], [-3.805, 8.754, 18.083], [-5.6, 9.804, 21.662], [-5.603, 9.796, 19.191], [-5.601, 11.864, 22.741], [-5.604, 11.878, 18.109], [-0.239, 6.698, 21.662], [-0.239, 6.672, 19.197], [-0.237, 8.771, 22.734], [-0.234, 8.764, 18.102], [-2.023, 9.804, 21.664], [-2.031, 9.8, 19.201], [-2.023, 11.867, 22.738], [-2.036, 11.872, 18.092], [-0.01, 8.26, 15.544], [-0.01, 4.118, 15.563], [0.001, -0.007, 15.536], [-2.881, 8.259, 15.553], [-2.873, 4.135, 15.566], [-2.846, -0.004, 15.551], [-5.731, 8.261, 15.543], [-5.728, 4.152, 15.556], [-5.724, 0.0, 15.545], [-8.575, 8.259, 15.551], [-8.583, 4.143, 15.564], [-8.61, -0.002, 15.55], [-11.436, 8.261, 15.547], [-11.449, 4.124, 15.566], [-11.469, -0.005, 15.545], [-12.877, 10.311, 14.183], [-12.878, 6.194, 14.203], [-12.876, 2.07, 14.198], [-1.436, 10.317, 14.187], [-1.431, 6.196, 14.205], [-1.441, 2.067, 14.202], [-4.293, 10.331, 14.19], [-4.29, 6.197, 14.196], [-4.297, 2.064, 14.206], [-7.157, 10.334, 14.188], [-7.159, 6.196, 14.195], [-7.154, 2.066, 14.206], [-10.016, 10.322, 14.187], [-10.022, 6.196, 14.205], [-10.01, 2.067, 14.208], [-11.443, 0.0, 12.724], [-11.443, 8.258, 12.724], [-11.443, 4.129, 12.724], [0.0, 0.0, 12.724], [0.0, 8.258, 12.724], [0.0, 4.129, 12.724], [-2.861, 0.0, 12.724], [-2.861, 8.258, 12.724], [-2.861, 4.129, 12.724], [-5.722, 0.0, 12.724], [-5.722, 8.258, 12.724], [-5.722, 4.129, 12.724], [-8.582, 0.0, 12.724], [-8.582, 8.258, 12.724], [-8.582, 4.129, 12.724], [-10.013, 2.065, 11.257], [-10.013, 10.323, 11.257], [-10.013, 6.194, 11.257], [-12.873, 2.065, 11.257], [-12.873, 10.323, 11.257], [-12.873, 6.194, 11.257], [-1.43, 2.065, 11.257], [-1.43, 10.323, 11.257], [-1.43, 6.194, 11.257], [-4.291, 2.065, 11.257], [-4.291, 10.323, 11.257], [-4.291, 6.194, 11.257], [-7.152, 2.065, 11.257], [-7.152, 10.323, 11.257], [-7.152, 6.194, 11.257], [-8.582, 4.129, 9.838], [-8.582, 0.0, 9.838], [-8.582, 8.258, 9.838], [-11.443, 4.129, 9.838], [-11.443, 0.0, 9.838], [-11.443, 8.258, 9.838], [0.0, 4.129, 9.838], [0.0, 0.0, 9.838], [0.0, 8.258, 9.838], [-2.861, 4.129, 9.838], [-2.861, 0.0, 9.838], [-2.861, 8.258, 9.838], [-5.722, 4.129, 9.838], [-5.722, 0.0, 9.838], [-5.722, 8.258, 9.838], [-7.152, 6.194, 8.31], [-7.152, 2.065, 8.31], [-7.152, 10.323, 8.31], [-10.013, 6.194, 8.31], [-10.013, 2.065, 8.31], [-10.013, 10.323, 8.31], [-12.873, 6.194, 8.31], [-12.873, 2.065, 8.31], [-12.873, 10.323, 8.31], [-1.43, 6.194, 8.31], [-1.43, 2.065, 8.31], [-1.43, 10.323, 8.31], [-4.291, 6.194, 8.31], [-4.291, 2.065, 8.31], [-4.291, 10.323, 8.31], [-5.722, 8.258, 7.0], [-5.722, 4.129, 7.0], [-5.722, 0.0, 7.0], [-8.582, 8.258, 7.0], [-8.582, 4.129, 7.0], [-8.582, 0.0, 7.0], [-11.443, 8.258, 7.0], [-11.443, 4.129, 7.0], [-11.443, 0.0, 7.0], [0.0, 8.258, 7.0], [0.0, 4.129, 7.0], [0.0, 0.0, 7.0], [-2.861, 8.258, 7.0], [-2.861, 4.129, 7.0], [-2.861, 0.0, 7.0]]}, "structure_after_dft": {"cell_A": [[0.0, 12.387, 0.0], [-14.304, 0.0, 0.0], [0.0, 0.0, 29.755]], "symbols": ["Ga", "Ga", "S", "S", "Ga", "Ga", "S", "S", "Ga", "Ga", "S", "S", "Ga", "Ga", "S", "S", "Ga", "Ga", "S", "S", "Ga", "Ga", "S", "S", "Ga", "Ga", "S", "S", "Ga", "Ga", "S", "S", "Ga", "Ga", "S", "S", "Ga", "Ga", "S", "S", "Ga", "Ga", "S", "S", "Ga", "Ga", "S", "S", "Ga", "Ga", "S", "S", "Ga", "Ga", "S", "S", "Ga", "Ga", "S", "S", "Ga", "Ga", "S", "S", "Ag", "Ag", "Ag", "Ag", "Ag", "Ag", "Ag", "Ag", "Ag", "Ag", "Ag", "Ag", "Ag", "Ag", "Ag", "Ag", "Ag", "Ag", "Ag", "Ag", "Ag", "Ag", "Ag", "Ag", "Ag", "Ag", "Ag", "Ag", "Ag", "Ag", "Ag", "Ag", "Ag", "Ag", "Ag", "Ag", "Ag", "Ag", "Ag", "Ag", "Ag", "Ag", "Ag", "Ag", "Ag", "Ag", "Ag", "Ag", "Ag", "Ag", "Ag", "Ag", "Ag", "Ag", "Ag", "Ag", "Ag", "Ag", "Ag", "Ag", "Ag", "Ag", "Ag", "Ag", "Ag", "Ag", "Ag", "Ag", "Ag", "Ag", "Ag", "Ag", "Ag", "Ag", "Ag", "Ag", "Ag", "Ag", "Ag", "Ag", "Ag", "Ag", "Ag", "Ag", "Ag", "Ag", "Ag", "Ag", "Ag", "Ag", "Ag", "Ag", "Ag", "Ag", "Ag", "Ag", "Ag", "Ag", "Ag", "Ag", "Ag", "Ag", "Ag", "Ag", "Ag"], "positions_A": [[-10.952, 0.523, 21.664], [-10.948, 0.543, 19.223], [-10.951, 2.582, 22.746], [-10.956, 2.603, 18.122], [-12.738, 3.615, 21.672], [-12.733, 3.617, 19.241], [-12.738, 5.683, 22.737], [-12.737, 5.67, 18.134], [-7.376, 0.522, 21.678], [-7.376, 0.537, 19.248], [-7.377, 2.587, 22.746], [-7.379, 2.583, 18.134], [-9.165, 3.615, 21.669], [-9.162, 3.61, 19.234], [-9.161, 5.682, 22.736], [-9.161, 5.659, 18.109], [-10.949, 6.707, 21.654], [-10.943, 6.692, 19.219], [-10.951, 8.774, 22.725], [-10.964, 8.768, 18.13], [-12.741, 9.811, 21.66], [-12.737, 9.827, 19.226], [-12.743, 11.876, 22.729], [-12.734, 11.887, 18.113], [-3.803, 0.522, 21.672], [-3.804, 0.539, 19.24], [-3.802, 2.585, 22.745], [-3.797, 2.592, 18.136], [-5.59, 3.616, 21.667], [-5.594, 3.608, 19.232], [-5.591, 5.683, 22.733], [-5.59, 5.656, 18.102], [-7.377, 6.704, 21.646], [-7.377, 6.684, 19.205], [-7.376, 8.772, 22.714], [-7.387, 8.753, 18.097], [-9.166, 9.808, 21.65], [-9.16, 9.808, 19.211], [-9.168, 11.867, 22.733], [-9.15, 11.888, 18.133], [-0.224, 0.522, 21.651], [-0.219, 0.544, 19.213], [-0.224, 2.579, 22.74], [-0.22, 2.611, 18.127], [-2.011, 3.614, 21.671], [-2.014, 3.613, 19.24], [-2.016, 5.683, 22.735], [-2.014, 5.664, 18.125], [-3.804, 6.704, 21.648], [-3.808, 6.687, 19.21], [-3.804, 8.773, 22.714], [-3.786, 8.759, 18.108], [-5.59, 9.804, 21.638], [-5.592, 9.796, 19.195], [-5.588, 11.86, 22.731], [-5.593, 11.889, 18.143], [-0.225, 6.708, 21.657], [-0.226, 6.694, 19.224], [-0.226, 8.775, 22.728], [-0.217, 8.77, 18.14], [-2.011, 9.809, 21.652], [-2.017, 9.818, 19.216], [-2.009, 11.872, 22.727], [-2.023, 11.892, 18.127], [-0.007, 8.275, 15.527], [-0.002, 4.114, 15.524], [0.009, -0.011, 15.481], [-2.879, 8.265, 15.515], [-2.865, 4.138, 15.522], [-2.837, -0.015, 15.513], [-5.725, 8.254, 15.489], [-5.722, 4.159, 15.514], [-5.716, -0.015, 15.522], [-8.566, 8.261, 15.504], [-8.578, 4.148, 15.516], [-8.602, -0.015, 15.518], [-11.429, 8.272, 15.524], [-11.439, 4.12, 15.522], [-11.46, -0.013, 15.492], [-12.873, 10.307, 14.155], [-12.875, 6.199, 14.198], [-12.872, 2.07, 14.164], [-1.432, 10.313, 14.158], [-1.425, 6.199, 14.188], [-1.436, 2.067, 14.173], [-4.291, 10.328, 14.162], [-4.284, 6.196, 14.162], [-4.294, 2.062, 14.192], [-7.151, 10.331, 14.162], [-7.155, 6.195, 14.156], [-7.15, 2.061, 14.195], [-10.011, 10.318, 14.16], [-10.02, 6.199, 14.178], [-10.007, 2.064, 14.179], [-11.443, 0.0, 12.707], [-11.443, 8.258, 12.707], [-11.443, 4.129, 12.707], [0.0, 0.0, 12.707], [0.0, 8.258, 12.707], [0.0, 4.129, 12.707], [-2.861, 0.0, 12.707], [-2.861, 8.258, 12.707], [-2.861, 4.129, 12.707], [-5.722, 0.0, 12.707], [-5.722, 8.258, 12.707], [-5.722, 4.129, 12.707], [-8.582, 0.0, 12.707], [-8.582, 8.258, 12.707], [-8.582, 4.129, 12.707], [-10.013, 2.065, 11.259], [-10.013, 10.323, 11.259], [-10.013, 6.194, 11.259], [-12.873, 2.065, 11.259], [-12.873, 10.323, 11.259], [-12.873, 6.194, 11.259], [-1.43, 2.065, 11.259], [-1.43, 10.323, 11.259], [-1.43, 6.194, 11.259], [-4.291, 2.065, 11.259], [-4.291, 10.323, 11.259], [-4.291, 6.194, 11.259], [-7.152, 2.065, 11.259], [-7.152, 10.323, 11.259], [-7.152, 6.194, 11.259], [-8.582, 4.129, 9.846], [-8.582, 0.0, 9.846], [-8.582, 8.258, 9.846], [-11.443, 4.129, 9.846], [-11.443, 0.0, 9.846], [-11.443, 8.258, 9.846], [0.0, 4.129, 9.846], [0.0, 0.0, 9.846], [0.0, 8.258, 9.846], [-2.861, 4.129, 9.846], [-2.861, 0.0, 9.846], [-2.861, 8.258, 9.846], [-5.722, 4.129, 9.846], [-5.722, 0.0, 9.846], [-5.722, 8.258, 9.846], [-7.152, 6.194, 8.342], [-7.152, 2.065, 8.342], [-7.152, 10.323, 8.342], [-10.013, 6.194, 8.342], [-10.013, 2.065, 8.342], [-10.013, 10.323, 8.342], [-12.873, 6.194, 8.342], [-12.873, 2.065, 8.342], [-12.873, 10.323, 8.342], [-1.43, 6.194, 8.342], [-1.43, 2.065, 8.342], [-1.43, 10.323, 8.342], [-4.291, 6.194, 8.342], [-4.291, 2.065, 8.342], [-4.291, 10.323, 8.342], [-5.722, 8.258, 7.034], [-5.722, 4.129, 7.034], [-5.722, 0.0, 7.034], [-8.582, 8.258, 7.034], [-8.582, 4.129, 7.034], [-8.582, 0.0, 7.034], [-11.443, 8.258, 7.034], [-11.443, 4.129, 7.034], [-11.443, 0.0, 7.034], [0.0, 8.258, 7.034], [0.0, 4.129, 7.034], [0.0, 0.0, 7.034], [-2.861, 8.258, 7.034], [-2.861, 4.129, 7.034], [-2.861, 0.0, 7.034]]}}], "notes_on_the_results": {"notes": ["some of the sheet's atoms lie about a bond's length from the contact's, so mixed states may lie in its gap"]}, "run_times": ["starting structure from the learned potential PET-MAD, 2 runs (154 to 169 atoms): 142 to 150 s each on 16 vCPUs (AMD EPYC).", "r²SCAN+rVV10 relaxation in our DFT code, 2 runs (154 to 169 atoms): 3,503 to 4,003 s each on 60 vCPUs (AMD EPYC).", "r²SCAN+rVV10 single point in our DFT code, 2 runs (154 to 169 atoms): 256 to 491 s each on 60 vCPUs (AMD EPYC).", "r²SCAN+rVV10 single points on the whole and its two parts in our DFT code, 2 runs (154 to 169 atoms): 464 to 1,717 s each on 60 vCPUs (AMD EPYC).", "single point in r²SCAN+rVV10, in our DFT code (90 atoms): 128 s on 16 vCPUs (AMD EPYC).", "single point in r²SCAN+rVV10, in our DFT code (105 atoms): 433 s on 32 vCPUs (Intel Xeon)."]}